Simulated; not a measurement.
{"formula": "Zr2WNi", "space_group": "P4/mmm", "property": "optical response and colour of a metal", "method": {"name": "r²SCAN", "program": "dft", "known_error": "In our tests on 21 metals, its reflectance near 633 nm missed the measured one by 4 percentage points in the median, but by 19 to 28 in copper, TiN and AuAl₂, and in an earlier test by 38 in VN."}, "notes": ["The spectrum is that of independent particles, without local fields or spin–orbit coupling. The free electrons' damping isn't calculated, but taken as 0.1 eV. The transitions between bands are smeared by 0.1 eV, and their lifetimes, which would smooth peaks and dips, are left out.", "A reflectance is a flat surface's at normal incidence, and the colour is that of its mirror reflection in daylight. They and ε are means over polarisations. The film is free-standing and has that mean ε, and the sunlight is AM1.5G. The sphere is far smaller than the wavelength, and a value for a range is a mean over photon energy.", "The lowest plasmon is taken as the first energy at which ε₁ rises through zero with an ε₂ under 2, or under 5 if that zero is sharp. The strongest peak of energy loss can lie far higher. Over 8 eV ε₁ often grazes zero, so the plasmon can be many eV wide, and another zero could have counted. Its energy hasn't been tested against measurement."], "values": {"unscreened_plasma_energy_of_free_electrons_eV": 4.74, "least_unscreened_plasma_energy_over_polarisations_eV": 4.42, "polarisation_of_plasmon_and_onset": "none, as they are those of the mean ε", "lowest_plasmon_eV": 19.31, "interband_onset_eV": null, "reflectance_percent": {"450 nm": 53, "550 nm": 59, "633 nm": 59, "650 nm": 59}, "permittivity_at_633_nm": {"ε1": -2.0, "ε2": 26}, "interband_ε2": {"0.5 eV": 68, "0.75 eV": 60, "1 eV": 47, "1.25 eV": 33, "1.5 eV": 29, "2 eV": 25, "3 eV": 15, "5 eV": 14}, "plasmonic_quality_−ε1/ε2_at_633_nm": 0.08, "colour_CIELAB": {"L*": 81, "a*": -1, "b*": 6, "C*": 6}, "sunlight_absorbed_by_an_opaque_piece_percent": 38, "daylight_through_a_10_nm_film_percent": 20, "width_of_hyperbolic_range_eV": 0.0, "absorption_of_a_small_sphere_in_water_um2_per_um3": {"400 to 700 nm": 14, "700 to 1350 nm": 4.5}, "mean_interband_ε2_from_800_to_2500_nm": 46}, "structure": {"cell": {"a": 3.301, "c": 6.459}, "sites": [["Zr", "2g", 0, 0, 0.2534], ["W", "1c", 0.5, 0.5, 0], ["Ni", "1d", 0.5, 0.5, 0.5]], "relaxed_in": "r²SCAN", "starting_structure": "a calculated one from the Alexandria database"}, "ground_state": {"method": "r²SCAN", "program": "dft", "energy_above_hull_meV_per_atom": 199, "magnetic_order": "none"}, "notes_on_the_results": {"notes": ["The free electrons' plasma energy is 4.74 eV (4.9 across c and 4.4 along c). The mean ε₁ first rises through zero at 2.61 eV, but with an ε₂ of 17 that is too damped to count as a plasmon. The lowest zero that is sharp, or has little loss, is the plasmon at 19.31 eV.", "The mean ε₂ of the transitions between bands is already over 1 at 0.3 eV, the lowest energy that is looked at, so no onset is given. A clear window, in which it stays under 1 just above the plasmon, is looked for only where the plasmon lies under 5 eV.", "At 633 nm, by axis, ε is −5.5 + 28i across c and 5.0 + 22i along c. Depending on the polarisation, it reflects 63% across c and 52% along c, a contrast of 11 points.", "The absorption of a small sphere of it in water has no strong, clear peak between 0.5 and 5 eV, but rises to 39 μm² per μm³ by 5 eV. The sphere's plasmon needs ε₁ near −3.5 and a small ε₂.", "From 1.62 eV to 3.02 eV, ε₁ is negative for one polarisation and positive for another, and that is the widest of several such stretches. But to count as hyperbolic it has to be larger in size than ε₂ in both, and no such range is 0.05 eV wide. Within that stretch it comes nearest at 2.56 eV, where ε is −3.8 + 15i across c and 5.1 + 20i along c."]}, "run_times": {"this_property": ["r²SCAN single point with independent-particle optics (4 atoms, 810 k-points, 405-point k-mesh for the optics, 72 bands, k·p interpolation between the k-points): 45 s on 4 vCPUs (Intel Xeon)."]}}